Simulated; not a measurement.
{"formula": "Ti2TaAlC2", "space_group": "P6_3/mmc", "property": "plasma frequency and Fermi velocity", "method": {"name": "r²SCAN", "program": "The DFT code and BoltzTraP2 26.3.1", "known_error": "In our tests on 28 metals, its plasma frequencies missed the measured ones by 13% in the median and were mostly too high, most of all in the magnets Fe and FeSn, at 1.7 and 2.6 times the measured."}, "notes": ["BoltzTraP2 interpolated the bands from 5048 irreducible k-points. The sums over the Fermi surface are at 300 K, without spin–orbit coupling. The plasma frequency is Drude's, unscreened. All electrons are taken to have one mean free path λ, which isn't calculated. Correlations that make electrons heavier are left out."], "structure": {"cell": {"a": 3.102, "c": 18.639}, "sites": [["Ti", "4f", "1/3", "2/3", 0.1298], ["Ta", "2a", 0, 0, 0], ["Al", "2b", 0, 0, 0.25], ["C", "4f", "1/3", "2/3", 0.5716]], "relaxed_in": "r²SCAN", "starting_structure": "a calculated one from the Open Quantum Materials Database"}, "values": {"plasma_frequency_eV": 3.07, "rms_fermi_velocity_1e5_m_per_s": 3.52, "resistivity_times_mean_free_path_1e-16_ohm_m2": 20.3, "lowest_plasma_frequency_eV": 2.99, "highest_plasma_frequency_eV": 3.23, "resistivity_times_mean_free_path_along_best_axis_1e-16_ohm_m2": 17.5, "resistivity_times_mean_free_path_along_worst_axis_1e-16_ohm_m2": 22.1}, "ground_state": {"method": "r²SCAN", "program": "dft", "energy_above_hull_meV_per_atom": 0, "magnetic_order": "none"}, "notes_on_the_results": {"notes": ["The plasma frequency is 2.99 eV in the ab plane and 3.23 along c, with a root mean square of 3.07. On their own k-mesh, these sums have 0.38 states per eV and atom at the Fermi level.", "The resistivity times λ is 22.1 × 10⁻¹⁶ Ω m² in the ab plane and 17.5 along c, with a harmonic mean of 20.3."]}, "run_times": {"this_property": ["r²SCAN single point with band energies (12 atoms, 507 k-points, bands at 54 k-points): 16 s on 4 vCPUs (AMD EPYC).", "r²SCAN single point with band energies, 13 runs (12 atoms, 507 k-points): from 8 s (bands at 144 k-points) to 30 s (bands at 1,682 k-points) on 16 vCPUs (AMD EPYC), summing to 3.6 min.", "BoltzTraP2, band interpolation and Boltzmann transport, 5 runs (12 atoms, 6 bands): from 3 s (54 irreducible k-points) to 31 s (1,920 irreducible k-points) on 4 vCPUs (Intel Xeon), summing to 49 s.", "BoltzTraP2, band interpolation and Boltzmann transport (12 atoms, 6 bands, 5,048 irreducible k-points): 2.5 min on 32 vCPUs (Intel Xeon).", "Together these used 2.4 vCPU-hours."]}}